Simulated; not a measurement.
{"formula": "MgPSe2S", "space_group": "C2/m", "property": "Seebeck coefficient against doping and temperature", "of": {"carriers": "holes"}, "method": {"name": "Boltzmann equation at a constant relaxation time, on r²SCAN's bands with spin–orbit coupling and without rVV10", "program": "The DFT code and BoltzTraP2 26.3.1", "known_error": "In our only tests with gaps over 1 eV in r²SCAN, on three oxides and TiCoSb, whose gaps reach 2.2 eV, it fell short of all 14 measured coefficients, typically by a third."}, "notes": ["BoltzTraP2 interpolated the bands from 395 k-points that symmetry leaves distinct, and misses further points near the edges by about 1 meV.", "Each mass is that of one parabolic band with as many holes and the same conductivity or Seebeck coefficient.", "The values without an axis are for grains of all orientations side by side. In so low a symmetry the axes are the conductivity's principal ones, which are found anew at each doping and temperature.", "While one sign of carrier conducts, the coefficient depends on how the relaxation time changes with energy, and not on its length. The second set of values has scattering in proportion to the density of states, which in doped crystals missed measurements by more, nearly always falling short, and sometimes had the wrong sign.", "The highest power factor is sought among the dopings of 10¹⁷ to 10²¹ per cm³ that give the coefficient the carriers' own sign, and leave the Fermi level within 0.5 eV of the gap.", "Doping only moves the Fermi level in the static crystal's bands, which is crude at 10²¹ per cm³. Phonon drag and polarons are left out, and whether the crystal can be so doped or so heated isn't calculated.", "The remaining notes are on the crystal's structure and ground state.", "The gap in r²SCAN+rVV10 is typically 20 to 30% too narrow, by our tests."], "structure": {"cell": {"a": 6.226, "b": 10.993, "c": 6.979, "beta": 105.9}, "sites": [["Mg", "4g", 0, 0.1645, 0], ["P", "4i", 0.4583, 0, 0.8356], ["Se", "8j", 0.2405, 0.3353, 0.259], ["S", "4i", 0.2449, 0, 0.2342]], "relaxed_in": "r²SCAN+rVV10", "starting_structure": "a calculated one, made by putting other elements into a structure from the Materials Project or the Crystallography Open Database and relaxing it with the learned potential PET-OMat"}, "values": {"net_doping_per_cm3": [1e+18, 1e+19, 1e+20, 1e+21], "seebeck_coefficient_microvolt_per_K": {"300 K": [583, 386, 196, 50], "600 K": [663, 465, 269, 90], "900 K": [707, 509, 312, 125]}, "seebeck_coefficient_with_scattering_by_density_of_states_microvolt_per_K": {"300 K": [529, 333, 154, 19], "600 K": [615, 417, 223, 47], "900 K": [660, 461, 264, 75]}, "seebeck_coefficient_by_axis_microvolt_per_K": {"best conducting": {"300 K": [587, 390, 199, 51], "600 K": [664, 466, 270, 89], "900 K": [705, 507, 309, 119]}, "second": {"300 K": [576, 378, 190, 53], "600 K": [661, 463, 268, 96], "900 K": [710, 512, 316, 133]}, "third": {"300 K": [592, 394, 202, 39], "600 K": [664, 466, 268, 81], "900 K": [709, 511, 313, 128]}}, "conductivity_over_relaxation_time_1e18_per_ohm_m_s": {"300 K": [0.028, 0.28, 2.7, 21], "600 K": [0.024, 0.24, 2.3, 18], "900 K": [0.019, 0.19, 1.9, 15]}, "conductivity_over_relaxation_time_by_axis_1e18_per_ohm_m_s": {"best conducting": {"300 K": [0.044, 0.44, 4.3, 35], "600 K": [0.038, 0.38, 3.8, 30], "900 K": [0.031, 0.31, 3.1, 25]}, "second": {"300 K": [0.031, 0.3, 2.9, 22], "600 K": [0.025, 0.25, 2.4, 19], "900 K": [0.021, 0.2, 2.0, 17]}, "third": {"300 K": [0.0089, 0.089, 0.89, 6.9], "600 K": [0.0079, 0.079, 0.77, 5.9], "900 K": [0.0064, 0.064, 0.63, 4.9]}}, "fermi_level_below_the_valence_band_top_eV": {"300 K": [-0.11, -0.05, 0.02, 0.16], "600 K": [-0.28, -0.16, -0.03, 0.14], "900 K": [-0.47, -0.29, -0.11, 0.11]}, "conductivity_mass_in_electron_masses": {"300 K": [1.0, 1.0, 1.0, 1.3], "600 K": [1.2, 1.2, 1.2, 1.5], "900 K": [1.5, 1.5, 1.5, 1.8]}, "seebeck_mass_in_electron_masses": {"300 K": [2.0, 2.0, 2.0, 1.7], "600 K": [1.9, 1.9, 1.8, 1.6], "900 K": [1.7, 1.7, 1.7, 1.6]}, "highest_power_factor_over_relaxation_time_1e10_W_per_m_K2_s": {"300 K": 11, "600 K": 21, "900 K": 27}, "doping_at_that_power_factor_per_cm3": {"300 K": 2e+20, "600 K": 3e+20, "900 K": 5e+20}, "seebeck_coefficient_at_that_power_factor_microvolt_per_K": {"300 K": 152, "600 K": 172, "900 K": 181}, "gap_of_these_bands_eV": 2.54}, "ground_state": {"method": "r²SCAN+rVV10", "program": "dft", "energy_above_hull_meV_per_atom": 3, "magnetic_order": "none"}, "notes_on_the_results": {"notes": ["The bands have a gap of 2.54 eV, against a gap of 2.56 eV without spin–orbit coupling.", "Within 0.3 eV of their top, the valence bands have maxima at a point near k = (0.28, 1, −0.27) (2 valleys). Here k is in the reciprocal axes of the conventional cell. Valleys with a barrier of under 15 meV between them count as one."]}, "run_times": {"this_property": ["r²SCAN single point, 2 runs (10 atoms): 6 s (45 k-points) and 16 s (180 k-points) on 4 vCPUs (AMD EPYC).", "r²SCAN single point with band energies, 5 runs (10 atoms, 45 k-points): from 6 s (bands at 10 k-points) to 18 s (bands at 70 k-points) on 4 vCPUs (AMD EPYC), summing to 64 s.", "r²SCAN+SOC single point with band energies, 3 runs (10 atoms, 45 k-points): from 17 s (bands at 55 k-points) to 42 s (bands at 219 k-points) on 16 vCPUs (AMD EPYC), summing to 98 s.", "BoltzTraP2, band interpolation and Boltzmann transport (10 atoms, 9 bands, 395 irreducible k-points): 6 s on 4 vCPUs (AMD EPYC).", "BoltzTraP2, band interpolation and search for valleys (10 atoms, 9 bands, 395 irreducible k-points): 4 s on 4 vCPUs (AMD EPYC).", "Together these used 33 vCPU-minutes."]}}